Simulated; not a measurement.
{"formula": "NiVBr6", "space_group": "P-31m", "property": "effective masses", "method": {"name": "r²SCAN+U+rVV10 without spin–orbit coupling or phonons, as the bare bands' conductivity masses, averaged over each edge's carriers at 300 K", "program": "The DFT code and BoltzTraP2 26.3.1", "known_error": "We have no test on magnets, whose masses depend strongly on the functional and the U."}, "notes": ["A carrier's mass is the harmonic mean over directions.", "The distance to the next band is the least at one k-point, among the states within 0.1 eV of the edge.", "A density-of-states mass is that of one band with both spins which would hold as many carriers.", "The moments are held in their order, which a real crystal may have lost at 300 K. Another order, even of nearly the same energy, can halve or double a heavy mass.", "These masses can depend strongly on the U, and with the same U two codes differed by a quarter in one of our tests. Real carriers in such a crystal may hop as small polarons, which are left out.", "The remaining notes are on the crystal's structure and ground state.", "In our tests on five chlorides and bromides, the gap in r²SCAN with a U was up to 1.5 eV too narrow.", "r²SCAN+U+rVV10 can choose the wrong magnetic order, or give one to a crystal that really has none."], "caution": "Some of these results are doubtful; see the notes after them.", "structure": {"cell": {"a": 6.408, "c": 6.108}, "sites": [["Ni", "1a", 0, 0, 0], ["V", "1b", 0, 0, 0.5], ["Br", "6k", 0.3104, 0, 0.2571]], "relaxed_in": "r²SCAN+U+rVV10 (U = 2.4 eV on Ni and 1 eV on V)", "starting_structure": "a calculated one from the Open Quantum Materials Database"}, "values": {"electron_mass_mₑ": 2.9, "electron_masses_by_direction_mₑ": {"in the ab plane": 4.8, "along c": 1.7}, "electron_density_of_states_mass_mₑ": 5.7, "effective_density_of_conduction_states_at_300_K_per_cm3": 3.4e+20, "conduction_bottom_at": "L", "distance_to_the_next_conduction_band_of_its_spin_eV": 0.0, "distance_to_the_conduction_bottom_of_the_other_spin_eV": 1.19, "hole_mass_mₑ": 1.7, "hole_masses_by_direction_mₑ": {"in the ab plane": 1.6, "along c": 2.0}, "hole_density_of_states_mass_mₑ": 2.2, "effective_density_of_valence_states_at_300_K_per_cm3": 8.3e+19, "valence_top_at": "K", "distance_to_the_next_valence_band_of_its_spin_eV": 0.0, "distance_to_the_valence_top_of_the_other_spin_eV": 0.03}, "ground_state": {"method": "r²SCAN+U+rVV10", "program": "dft", "energy_above_hull_meV_per_atom": 72, "magnetic_order": "ferromagnetic"}, "notes_on_the_results": {"notes": ["The gap of these bands, 0.56 eV, is well under HSE06's, 1.43, but HSE06 can overstate the gaps of such compounds, so either may be the nearer.", "The real crystal may be a metal, without these band edges."]}, "run_times": {"this_property": ["r²SCAN+U+rVV10 single point with band energies, 5 runs (8 atoms, 6×6×6 k-mesh, spin-polarised): from 10 s (bands at 44 k-points) to 27 s (bands at 320 k-points) on 16 vCPUs (Intel Xeon), summing to 78 s.", "BoltzTraP2, band interpolation and Boltzmann transport (8 atoms, 10 bands, 517 irreducible k-points): 11 s on 4 vCPUs (AMD EPYC).", "Together these used 22 vCPU-minutes."]}}